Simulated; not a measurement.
{"formula": "TlBa3US6", "space_group": "R-3c", "property": "lattice thermal conductivity", "of": {"temperature_K": 300}, "method": {"name": "the phonons' Boltzmann equation with three-phonon, four-phonon and isotope scattering but none by spins, and wave-like tunnelling between branches, on forces from r²SCAN+rVV10", "program": "The DFT code, phono3py 4.13 and FourPhonon 1.3, with our own scripts for the force constants", "known_error": "In our test of r²SCAN near 300 K on 44 crystals that are bonded in three dimensions, it lay typically 13% above single crystals' measured values and 50% above polycrystals', and one in ten was off by a factor of 2. None of those was a metal or a magnet, or held hydrogen."}, "notes": ["The crystal is taken as perfectly ordered, and any mixing of its elements on one kind of site, as in a solid solution, would usually lower the conductivity, and greatly if their masses differ widely.", "The conductivity is a mean over directions, for the perfect lattice as it is at 0 K, whether or not that survives to this temperature.", "The force constants were fitted to the forces in 64 randomly displaced supercells, with Born charges found by perturbation theory with PBEsol+U, on the crystal as relaxed in that, with a U of 4 eV on uranium.", "The forces are those of the antiferromagnetic state that was calculated, at 0 K. Heat that the spins carry is left out, and so is their scattering of phonons. That scattering would lower the lattice's part, above all where the spins are disordered. In our test at 300 K, MnF₂, MnO and MnTe, and NiO and Fe₂O₃ with a U, came out at 0.7 to 1.4 times their measured conductivities, but Cr₂O₃ at 3.4 times.", "The strongest bonds set the cubic forces' share, which says little of a loosely held atom.", "The carriers' medians are weighted by the heat that each mode carries, and that of the free path needn't be the product of the other two. These medians follow whichever modes still carry the heat, so more scattering can raise them.", "Branches are counted from the lowest at each wavevector.", "The phonons' mesh has 375 wavevectors, and a listed mode's share of the heat is that of all its equivalent wavevectors together. The modes nearest Γ also stand for the longer waves that the mesh misses, so their shares, and those of the lowest frequencies, depend on the mesh.", "Tunnelling between branches is in the conductivity, and is left out of the shares of the heat and of the medians.", "The heat capacity and the diffusivity too are the vibrations' alone.", "Wavevectors q are in the reciprocal axes of the conventional cell.", "The vibrations are calculated without spin–orbit coupling, which can shift them with such heavy atoms.", "The remaining notes are on the crystal's structure and ground state.", "A partly filled 5f shell has several states in r²SCAN, and a calculation can end in one that is up to 0.1 eV per atom above the lowest, with another gap and another ranking of the magnetic orders.", "The ground state's moments on uranium are the spins alone, without the orbital moments that spin–orbit coupling brings. The real moments on uranium, and their order, may be quite different, or they may vanish.", "r²SCAN puts the filled 5f levels of uranium too high and the empty ones too low, so the real gap may be much wider than r²SCAN's.", "With spin–orbit coupling a gap in r²SCAN+rVV10 is usually too narrow, so it needn't be nearer the real one than the gap without.", "r²SCAN+rVV10 can choose the wrong magnetic order, or give one to a crystal that really has none."], "values": {"conductivity_W_per_m_K": 1.1, "conductivity_by_axis_W_per_m_K": {"a": 1.0, "b": 1.0, "c": 1.2}, "isotopically_pure_conductivity_W_per_m_K": 1.1, "conductivity_in_100_nm_grains_W_per_m_K": 0.84, "conductivity_by_axis_within_one_100_nm_grain_W_per_m_K": {"a": 0.81, "b": 0.81, "c": 0.92}, "frequency_below_which_heat_is_carried_in_100_nm_grains_cm-1": {"50%": 39, "90%": 167}, "percent_of_heat_by_the_lowest_three_branches_in_100_nm_grains": 46, "lattice_thermal_diffusivity_mm2_per_s": 0.79, "isochoric_heat_capacity_MJ_per_m3_K": 1.35, "heat_carriers": {"median_free_path_nm": 20, "median_speed_km_per_s": 1.7, "median_lifetime_ps": 12, "percent_of_heat_capacity_that_carries_half_the_heat": 0.74}, "frequency_below_which_heat_is_carried_cm-1": {"50%": 28, "90%": 113}, "percent_of_heat_by_frequency_cm-1": {"0 to 50": 67, "50 to 100": 22, "100 to 150": 3, "150 to 200": 2, "200 to 250": 0, "250 to 300": 6}, "percent_of_heat_by_branch": {"1": 20, "2": 19, "3": 18, "4": 1, "5": 5, "6": 2, "7 to 66": 35}, "modes_that_carry_the_most_heat": [{"branch": 3, "at": "q = (1/5, 0, 0)", "equivalent_wavevectors": 6, "frequency_cm-1": 22, "speed_km_per_s": 3.2, "lifetime_ps": 31, "percent_of_heat": 7.3}, {"branch": 1, "at": "q = (1/5, 0, 0)", "equivalent_wavevectors": 6, "frequency_cm-1": 12, "speed_km_per_s": 1.8, "lifetime_ps": 57, "percent_of_heat": 4.6}, {"branch": 3, "at": "q = (1/5, 0, 1/5)", "equivalent_wavevectors": 6, "frequency_cm-1": 28, "speed_km_per_s": 3.2, "lifetime_ps": 21, "percent_of_heat": 4.0}, {"branch": 2, "at": "q = (1/5, 0, 0)", "equivalent_wavevectors": 6, "frequency_cm-1": 14, "speed_km_per_s": 2.1, "lifetime_ps": 36, "percent_of_heat": 3.6}, {"branch": 3, "at": "q = (0, 0, 1/5)", "equivalent_wavevectors": 2, "frequency_cm-1": 17, "speed_km_per_s": 3.8, "lifetime_ps": 38, "percent_of_heat": 2.8}, {"branch": 1, "at": "q = (0, 1/5, 1/5)", "equivalent_wavevectors": 6, "frequency_cm-1": 15, "speed_km_per_s": 1.8, "lifetime_ps": 42, "percent_of_heat": 2.7}, {"branch": 3, "at": "q = (0, 1/5, 1/5)", "equivalent_wavevectors": 6, "frequency_cm-1": 28, "speed_km_per_s": 2.9, "lifetime_ps": 14, "percent_of_heat": 2.2}, {"branch": 1, "at": "q = (1/5, 0, 1/5)", "equivalent_wavevectors": 6, "frequency_cm-1": 15, "speed_km_per_s": 1.9, "lifetime_ps": 32, "percent_of_heat": 2.2}], "heat_capacity_weighted_anharmonic_linewidth_percent_of_frequency": 3.1, "cubic_forces_at_classical_thermal_displacements_percent_of_harmonic": 18, "four_phonon_percent_of_heat_carrying_phonons_scattering": 7, "tunnelling_percent_of_conductivity": 17}, "structure": {"cell": {"a": 12.04, "c": 15.295}, "sites": [["Tl", "6a", 0, 0, 0.25], ["Ba", "18e", 0.3656, 0, 0.25], ["U", "6b", 0, 0, 0], ["S", "36f", 0.0265, 0.191, 0.4021]], "relaxed_in": "r²SCAN+rVV10", "starting_structure": "a guess, made by putting other elements into another crystal's structure, and relaxing or resizing it with learned potentials"}, "ground_state": {"method": "r²SCAN+rVV10", "program": "dft", "energy_above_hull_meV_per_atom": 0, "magnetic_order": "antiferromagnetic"}, "notes_on_the_results": {"notes": ["The conductivity would be 6% higher without four-phonon scattering, and unchanged in the relaxation-time approximation.", "Our own correction for the longest sound waves, which phono3py's mesh samples poorly, gives 12% of the conductivity.", "The grains' walls are taken to scatter every phonon. The conductivity in grains includes 0.18 W/(m K) of tunnelling, which was calculated again with the walls' scattering added to the modes' widths. The values by axis within one grain include tunnelling.", "Tunnelling isn't calculated again for the mean values without four-phonon scattering and with one isotope of each element, but is held at 0.18 W/(m K).", "By the fitted force constants, the lowest optical mode at Γ is 31 cm⁻¹, moving the atoms mostly perpendicular to c, with 87% of its kinetic energy on Tl; and the lowest mode of the waves that double the cell, at q = (0, 1/2, 1), is 31 cm⁻¹, moving the atoms mostly perpendicular to c, with 82% of its kinetic energy on Tl and 10% on Ba. Under 40 cm⁻¹ the fit can be off by tens of cm⁻¹, and can hide a weak instability. A mode can be low because its atoms are heavy, so these shares needn't show which atom is held most loosely.", "A separate calculation of its harmonic spectrum, by frozen waves, found no imaginary mode at its own wavevectors.", "The remaining notes are on the crystal's structure and ground state.", "The spins lie 7.4 Å or more apart and hardly couple, so they would be paramagnetic at all but the lowest temperatures."]}, "run_times": {"this_property": ["Drawing of randomly displaced supercells: 2 s on 4 vCPUs (AMD EPYC).", "r²SCAN+rVV10 single point, 68 runs (spin-polarised): from 38 s (66 atoms, 4 k-points) to 4.3 min (110 atoms, 4 k-points) on 16 vCPUs (Intel Xeon), summing to 1.8 h.", "PBEsol+U single point, 4 runs (22 atoms, 3×3×3 k-mesh, spin-polarised): from 51 s (light settings) to 81 s on 4 vCPUs (Intel Xeon), summing to 4.4 min.", "PBEsol+U single point (22 atoms, 81 k-points, spin-polarised): 82 s on 16 vCPUs (Intel Xeon).", "PBEsol+U search for the lowest filling of the orbitals, 2 runs (22 atoms, 4 k-points, spin-polarised, light settings): 29 to 31 s each on 4 vCPUs (Intel Xeon).", "PBEsol+U relaxation (22 atoms, 3×3×3 k-mesh, spin-polarised, 6 steps): 85 s on 16 vCPUs (Intel Xeon).", "PBEsol+U single point with band energies, 5 runs (22 atoms, 81 k-points, spin-polarised): from 36 s (bands at 19 k-points) to 69 s (bands at 36 k-points) on 16 vCPUs (Intel Xeon), summing to 4.0 min.", "PBEsol+U DFPT permittivity and Born charges with their ground state (22 atoms, 50 k-points, 144-point k-mesh for the field's response in a reduced basis, spin-polarised): 14 min on 16 vCPUs (Intel Xeon).", "phono3py and FourPhonon, phonon Boltzmann transport with three-phonon scattering and randomly sampled four-phonon processes, after a fit of force constants to given forces (22 atoms, 375 three-phonon q-points): 5.3 min on 16 vCPUs (AMD EPYC).", "Together these used 36 vCPU-hours."]}}